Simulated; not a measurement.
{"formula": "Au2SnSb", "space_group": "P4/mmm", "property": "plasma frequency and Fermi velocity", "method": {"name": "r²SCAN", "program": "The DFT code and BoltzTraP2 26.3.1", "known_error": "In our tests on 28 metals, its plasma frequencies missed the measured ones by 13% in the median and were mostly too high, most of all in the magnets Fe and FeSn, at 1.7 and 2.6 times the measured."}, "notes": ["BoltzTraP2 interpolated the bands from 525 irreducible k-points. The sums over the Fermi surface are at 300 K, without spin–orbit coupling. The plasma frequency is Drude's, unscreened. All electrons are taken to have one mean free path λ, which isn't calculated. Correlations that make electrons heavier are left out."], "structure": {"cell": {"a": 4.025, "c": 5.704}, "sites": [["Au", "1a", 0, 0, 0], ["Au", "1d", 0.5, 0.5, 0.5], ["Sn", "1b", 0, 0, 0.5], ["Sb", "1c", 0.5, 0.5, 0]], "relaxed_in": "r²SCAN", "starting_structure": "a calculated one from the Alexandria database"}, "values": {"plasma_frequency_eV": 9.39, "rms_fermi_velocity_1e5_m_per_s": 13.4, "resistivity_times_mean_free_path_1e-16_ohm_m2": 7.76, "lowest_plasma_frequency_eV": 9.12, "highest_plasma_frequency_eV": 9.52, "resistivity_times_mean_free_path_along_best_axis_1e-16_ohm_m2": 7.5, "resistivity_times_mean_free_path_along_worst_axis_1e-16_ohm_m2": 8.33}, "ground_state": {"method": "r²SCAN", "program": "dft", "energy_above_hull_meV_per_atom": 30, "magnetic_order": "none"}, "notes_on_the_results": {"notes": ["The plasma frequency is 9.52 eV in the ab plane and 9.12 along c, with a root mean square of 9.39. On their own k-mesh, these sums have 0.44 states per eV and atom at the Fermi level.", "The resistivity times λ is 7.50 × 10⁻¹⁶ Ω m² in the ab plane and 8.33 along c, with a harmonic mean of 7.76.", "The remaining notes are on the crystal's structure and ground state.", "The crystal's relaxation began in space group Pmc2_1 with 8 atoms in the primitive cell, and ended within 0.03 Å of the higher symmetry of space group P4/mmm."]}, "run_times": {"this_property": ["r²SCAN single point with band energies, 5 runs (4 atoms, 490 k-points): from 9 s (bands at 90 k-points) to 18 s (bands at 525 k-points) on 4 vCPUs (AMD EPYC), summing to 65 s.", "BoltzTraP2, band interpolation and Boltzmann transport, 3 runs (4 atoms, 8 bands): from 12 s (90 irreducible k-points) to 16 s (205 irreducible k-points) on 4 vCPUs (Intel Xeon), summing to 42 s.", "Together these used 7.1 vCPU-minutes."]}}